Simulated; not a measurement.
{"formula": "MnCr2MoO8", "space_group": "Cmmm", "property": "optical response and colour of a metal", "method": {"name": "r²SCAN+U (U = 1.7 eV on Mn, 1 eV on Cr and 2.7 eV on Mo)", "program": "dft", "known_error": "In our tests on 21 metals, its reflectance near 633 nm missed the measured one by 4 percentage points in the median, but by 19 to 28 in copper, TiN and AuAl₂, and in an earlier test by 38 in VN."}, "notes": ["The spectrum is that of independent particles, without local fields or spin–orbit coupling. The free electrons' damping isn't calculated, but taken as 0.1 eV. The transitions between bands are smeared by 0.1 eV, and their lifetimes, which would smooth peaks and dips, are left out.", "A reflectance is a flat surface's at normal incidence, and the colour is that of its mirror reflection in daylight. They and ε are means over polarisations. The film is free-standing and has that mean ε, and the sunlight is AM1.5G. The sphere is far smaller than the wavelength, and a value for a range is a mean over photon energy. The dip is the lowest clear local minimum from 390 to 750 nm, and its place is only rough.", "These are the figures of the magnetic order that is given, and can change much with that order. The plasma energy and colour can be far off if the moments are false.", "The lowest plasmon is taken as the first energy at which ε₁ rises through zero with an ε₂ under 2, or under 5 if that zero is sharp. The strongest peak of energy loss can lie far higher.", "The remaining notes are on the crystal's structure and ground state.", "r²SCAN+U can choose the wrong magnetic order, or give one to a crystal that really has none."], "caution": "The crystal's structure or ground state is in some doubt; see the notes after the results.", "structure": {"cell": {"a": 6.33, "b": 6.382, "c": 5.951}, "sites": [["Mn", "2a", 0, 0, 0], ["Cr", "4l", 0, 0.5, 0.2427], ["Mo", "2d", 0, 0, 0.5], ["O", "4g", 0.303, 0, 0], ["O", "4h", 0.3038, 0, 0.5], ["O", "8n", 0, 0.1947, 0.2452]], "relaxed_in": "r²SCAN+U (U = 1.7 eV on Mn, 1 eV on Cr and 2.7 eV on Mo)", "starting_structure": "a calculated one from the Alexandria database"}, "values": {"unscreened_plasma_energy_of_free_electrons_eV": 1.57, "least_unscreened_plasma_energy_over_polarisations_eV": 1.11, "polarisation_of_plasmon_and_onset": "along b", "lowest_plasmon_eV": 0.75, "interband_onset_eV": null, "width_of_clear_window_above_plasmon_eV": 0.17, "reflectance_percent": {"450 nm": 21, "550 nm": 27, "633 nm": 29, "650 nm": 28}, "permittivity_at_633_nm": {"ε1": 8.3, "ε2": 5.3}, "dip_in_reflectance": {"wavelength_nm": 420, "reflectance_percent": 20}, "interband_ε2": {"0.5 eV": 5.0, "0.75 eV": 2.0, "1 eV": 2.0, "1.25 eV": 3.0, "1.5 eV": 3.4, "2 eV": 5.7, "3 eV": 3.0, "5 eV": 6.5}, "colour_CIELAB": {"L*": 59, "a*": -1, "b*": 10, "C*": 10}, "sunlight_absorbed_by_an_opaque_piece_percent": 74, "daylight_through_a_10_nm_film_percent": 55, "width_of_hyperbolic_range_eV": 0.0, "absorption_of_a_small_sphere_in_water_um2_per_um3": {"400 to 700 nm": 10, "700 to 1350 nm": 3.8}, "mean_interband_ε2_from_800_to_2500_nm": 2.7}, "ground_state": {"method": "r²SCAN+U", "program": "dft", "energy_above_hull_meV_per_atom": 38, "magnetic_order": "ferromagnetic"}, "notes_on_the_results": {"notes": ["The free electrons' plasma energy is 1.57 eV (1.1 along a, 1.8 along b and 1.7 along c). The plasmon is given for light polarised along b, where the crystal conducts best. With the transitions between bands, the lowest plasmon lies at 0.75 eV, where that polarisation's ε₁ rises through zero and ε₂, with the free electrons' part, is 1.5. By axis, the lowest plasmons are: none under 8 eV (a zero at 0.56 eV is too damped) along a, 0.75 eV along b and none under 8 eV (a zero at 0.75 eV is too damped) along c.", "Up to 8 eV, the mean ε₂ of the transitions between bands has local peaks of 6.4 at 2.2 eV and 8.5 at 4.4 eV. For light polarised along b, the ε₂ of the transitions between bands is already over 1 at 0.3 eV, the lowest energy that is looked at, so no onset is given. But it falls under 1 higher up. Counting only energies below 5 eV, it stays there longest from 0.57 eV, and that stretch ends at 0.92 eV. It stays under 1 from the plasmon up to 0.92 eV, which is a clear window of 0.17 eV.", "At 633 nm, depending on the polarisation, it reflects 32% along a, 26% along b and 28% along c, a contrast of 7 points by the unrounded values.", "Between 0.5 and 5 eV, a small sphere of it in water absorbs with its most prominent peak at 0.66 eV, where its cross-section for each volume is 19 μm² per μm³ and ε is −3.1 + 1.9i for the polarisation that absorbs most. By 5 eV that cross-section has risen further, to 43. The sphere's plasmon needs ε₁ near −3.5 and a small ε₂.", "From 7.68 eV to 8 eV, the highest that is looked at, ε₁ is negative for one polarisation and positive for another, and that is the widest of several such stretches. But to count as hyperbolic it has to be larger in size than ε₂ in both, and no such range is 0.05 eV wide. Within that stretch it comes nearest at 7.99 eV, where ε is −0.62 + 3.8i along a, 1.7 + 4.4i along b and 1.5 + 5.0i along c.", "The remaining notes are on the crystal's structure and ground state.", "The crystal comes out as a metal with its U, which suits insulators: a U favours moments, and an order of charges or orbitals that would open a gap can be missed."]}, "run_times": {"this_property": ["r²SCAN+U single point with independent-particle optics (12 atoms, 720 k-points, 180-point k-mesh for the optics, 120 bands, k·p interpolation between the k-points, spin-polarised): 41 s on 16 vCPUs (AMD EPYC)."]}}